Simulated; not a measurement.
{"formula": "La2Pt4Al3Sn", "space_group": "P-4m2", "property": "Mössbauer parameters", "of": {"nucleus": "119Sn"}, "method": {"name": "r²SCAN", "program": "dft", "known_error": "In our tests its isomer shifts missed 27 measured ones by 0.12 mm/s on average, and its splittings were typically a quarter off, and too large for tin(II)."}, "notes": ["The parameters are for atoms at rest. Velocities are for the γ ray of 23.87 keV. The splitting has the sign of eQVzz, for the excited level's tabulated quadrupole moment Q of −132 mb (Stone, IAEA, INDC(NDS)-0833, 2021).", "The isomer shift is against CaSnO₃ or SnO₂, from the density at the nucleus by a straight line that is fitted to the measured shifts of 27 sites. How well it ranks similar crystals hasn't been tested.", "Spin–orbit coupling is left out, which can move the gradients at and beside Pt and Sn. In our tests it moved some heavy elements' by next to nothing, and Bi's in Bi₂Se₃ by over half."], "structure": {"cell": {"a": 4.43, "c": 10.33}, "sites": [["La", "2g", 0, 0.5, 0.2445], ["Pt", "1a", 0, 0, 0], ["Pt", "1b", 0.5, 0.5, 0], ["Pt", "2g", 0, 0.5, 0.642], ["Al", "1c", 0.5, 0.5, 0.5], ["Al", "2g", 0, 0.5, 0.8817], ["Sn", "1d", 0, 0, 0.5]], "relaxed_in": "r²SCAN", "starting_structure": "a calculated one from the Alexandria database"}, "values": {"sites": {"Sn": {"isomer_shift_mm_per_s": 1.53, "quadrupole_splitting_mm_per_s": 0.44, "Vzz_1e21_V_per_m2": -5.35, "asymmetry": 0, "Vzz_axis": "along c"}}}, "ground_state": {"method": "r²SCAN", "program": "dft", "energy_above_hull_meV_per_atom": 25, "magnetic_order": "none"}, "notes_on_the_results": {"notes": ["By Löwdin's projections, Sn's valence shell holds 1.29 s and 2.83 p electrons, of which the p orbital along the axis of Vzz holds 0.99 electrons, and the two across it 0.92 each on average. These counts move charge from anions to cations, so they compare only between sites with like neighbours, and to about 0.03 electron. In our tests an imbalance of under 0.2 electron followed the gradient poorly. In a few test crystals an s electron was worth about +3.6 mm/s of shift, and a p electron −0.4."]}, "run_times": {"this_property": ["r²SCAN single point with electric field gradients, 2 runs (10 atoms): 16 s (968 k-points) and 22 s (1,960 k-points) on 16 vCPUs (AMD EPYC).", "r²SCAN single point (10 atoms, 432 k-points): 41 s on 4 vCPUs (AMD EPYC).", "Together these used 13 vCPU-minutes."]}}